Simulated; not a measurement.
{"formula": "BeMnGa4Se8", "space_group": "P-4", "property": "orbital make-up of the electronic states", "method": {"name": "r²SCAN, with Löwdin's projections of the states", "program": "our DFT code", "known_error": "In our tests on 61 crystals, our DFT code and VASP agreed within 0.05 eV on a centre and 1 point on a share nine times in ten, but another choice of orbitals often changes a share by 10 to 60% of itself, and typically moves a centre by 0.1 eV, or by 0.3 for an early metal's d and 0.7 for a metal's p."}, "notes": ["Our DFT code projects the states on free atoms' orbitals, made orthogonal by Löwdin's method, and our own script averages over energy, so counts and shares are approximate.", "A shell's centre is the mean energy of the middle 80% of its filled states, over all its element's atoms, and its marks are the means around their 10% and 90% points. Its count includes its share of the bonds, so a formally empty shell has one too.", "Energies are from the valence-band top, and states are counted down to −12 eV, or −17 for Ga 4s, Ga 4p and Se 4p. A shell may have gaps between its marks, so its centre is a mean and needn't be a level. Weight in a distant band can pull a mark far out, and the centre too.", "The shares of the highest filled and the lowest empty state are means over any states that are degenerate with them. Those within 0.3 eV can differ, since a flatter band nearby can outweigh that state.", "The rest of the states lies in shells that aren't named, such as most elements' outer s, or in no orbital, as between the atoms. Most metals' empty p shells aren't projected on, so their neighbours' counts and shares take in part of that weight.", "These states are calculated without spin–orbit coupling, which would split Se 4p.", "The remaining notes are on the crystal's structure and ground state.", "r²SCAN can choose the wrong magnetic order, or give one to a crystal that really has none."], "caution": "The crystal's structure or ground state is in some doubt; see the notes after the results.", "values": {"filled_shells": {"Mn 3d": {"electrons_per_atom": 5.3, "centre_eV": -2.5, "lower_mark_eV": -3.7, "upper_mark_eV": -0.6}, "Ga 4s": {"electrons_per_atom": 1.0, "centre_eV": -7.04, "lower_mark_eV": -13.3, "upper_mark_eV": -4.3}, "Ga 4p": {"electrons_per_atom": 1.7, "centre_eV": null, "lower_mark_eV": null, "upper_mark_eV": -1.6}, "Se 4p": {"electrons_per_atom": 4.5, "centre_eV": -2.46, "lower_mark_eV": -5.4, "upper_mark_eV": -0.6}}, "shares_within_0.3_eV_of_the_valence_band_top_percent": {"Se 4p": 78, "Mn 3d": 15, "Ga 4p": 2, "the rest": 4}, "shares_within_0.3_eV_of_the_conduction_band_bottom_percent": {"Mn 3d": 42, "Ga 4s": 21, "Se 4p": 19, "Ga 4p": 4, "the rest": 14}, "shares_of_the_highest_filled_state_percent": {"Se 4p": 81, "Mn 3d": 14, "Ga 4p": 2, "the rest": 4}, "shares_of_the_lowest_empty_state_percent": {"Ga 4s": 31, "Se 4p": 23, "Mn 3d": 18, "the rest": 28}}, "structure": {"cell": {"a": 5.509, "c": 10.943}, "sites": [["Be", "1a", 0, 0, 0], ["Mn", "1d", 0.5, 0.5, 0.5], ["Ga", "1b", 0, 0, 0.5], ["Ga", "1c", 0.5, 0.5, 0], ["Ga", "2g", 0, 0.5, 0.2436], ["Se", "4h", 0.2298, 0.2494, 0.8776], ["Se", "4h", 0.2314, 0.7449, 0.6374]], "relaxed_in": "r²SCAN", "starting_structure": "a calculated one, made by putting other elements into a structure from the Materials Project or the Crystallography Open Database and relaxing it with the learned potential PET-OMat"}, "ground_state": {"method": "r²SCAN", "program": "our DFT code", "energy_above_hull_meV_per_atom": 11, "magnetic_order": "antiferromagnetic"}, "notes_on_the_results": {"notes": ["Part of Ga 4p lies far down, among the s bands, which pull its lower mark down to −12.8 eV, and can pull its centre too, which comes out at −5.41 eV, so neither is given as a value.", "The remaining notes are on the crystal's structure and ground state.", "Without a U, the gap in r²SCAN of a compound with moments on an open d shell can be several times too narrow."]}, "run_times": {"this_property": ["Our DFT code, r²SCAN single point with density of states (28 atoms, 45 k-points, 360-point k-mesh for the density of states, spin-polarised): 16 min on 16 vCPUs (Intel Xeon)."]}}